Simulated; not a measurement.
{"formula": "RbRhTeO6", "space_group": "P312", "property": "band gap", "method": {"name": "HSE06, without phonons or spin–orbit coupling", "program": "dft", "known_error": "In our one test on a magnet of a 4d or 5d metal HSE06's gap was about 2 eV wider than the measured one, and in 44 magnetic insulators of 3d metals it missed by 0.7 eV on average."}, "notes": ["Whether the gap is direct is judged in the zone of the magnetic cell, which is twice as large as the crystal's primitive cell and folds its bands.", "Spin–orbit coupling, which is left out, may change this gap.", "The remaining notes are on the crystal's structure and ground state.", "The magnetic orders were compared without spin–orbit coupling, which is strong on Rh, and can change which is lowest.", "r²SCAN can choose the wrong magnetic order, or give one to a crystal that really has none."], "caution": "Some of these results are doubtful; see the notes after them.", "structure": {"cell": {"a": 5.2, "c": 6.361}, "sites": [["Rb", "1a", 0, 0, 0], ["Rh", "1d", "1/3", "2/3", 0.5], ["Te", "1f", "2/3", "1/3", 0.5], ["O", "6l", 0.3897, 0.0018, 0.6734]], "relaxed_in": "r²SCAN", "starting_structure": "a calculated one from the Alexandria database"}, "values": {"band_gap_eV": 1.73, "gap_type": "indirect", "least_direct_gap_eV": 1.83, "band_gap_with_spin_orbit_eV": null}, "ground_state": {"method": "r²SCAN", "program": "dft", "energy_above_hull_meV_per_atom": 50, "band_gap_eV": 0.48, "band_gap_with_spin_orbit_eV": 0.46, "magnetic_order": "antiferromagnetic"}, "notes_on_the_results": {"notes": ["HSE06 can hold up moments and open a false gap in a compound of a 4d or 5d metal that is really a metal, as many ruthenates and molybdates are.", "HSE06 with spin–orbit coupling isn't set up here for magnets. The change that the coupling makes in r²SCAN would leave a gap of 1.71 eV, but what it does to this partly filled shell there needn't hold in HSE06."]}, "run_times": {"this_property": ["HSE06 single point with band energies (18 atoms, 24 k-points, bands at 5 k-points, spin-polarised): 57 s on 16 vCPUs (AMD EPYC)."]}}